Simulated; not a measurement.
{"formula": "Cd2Zn2TeSe3", "space_group": "C2", "property": "effective masses", "method": {"name": "r²SCAN+rVV10 without spin–orbit coupling or phonons, as the bare bands' conductivity masses, averaged over each edge's carriers at 300 K", "program": "The DFT code and BoltzTraP2 26.3.1", "known_error": "In our tests against HSE06 with spin–orbit coupling, r²SCAN's mean masses were 8% off for the electrons of 12 semiconductors and 13% off for the holes of nine, which were mostly too light."}, "notes": ["A carrier's mass is the harmonic mean over directions.", "The distance to the next band is the least at one k-point, among the states within 0.1 eV of the edge.", "Spin–orbit coupling on its heavy atoms can change the masses markedly.", "The remaining notes are on the crystal's structure and ground state.", "The gap in r²SCAN+rVV10 is typically 20 to 30% too narrow, by our tests.", "With spin–orbit coupling a gap in r²SCAN+rVV10 is usually too narrow, so it needn't be nearer the real one than the gap without."], "values": {"electron_mass_mₑ": 0.11, "electron_masses_by_direction_mₑ": {"at 31° from the normal to the ab plane": 0.11, "along b": 0.12, "at 31° from a": 0.12}, "electron_density_of_states_mass_mₑ": 0.11, "effective_density_of_conduction_states_at_300_K_per_cm3": 8.9e+17, "conduction_bottom_at": "Γ", "distance_to_the_next_conduction_band_eV": 1.73, "hole_mass_mₑ": 0.6, "hole_masses_by_direction_mₑ": {"at 20° from the normal to the ab plane": 0.36, "along b": 0.67, "at 20° from a": 1.5}, "hole_density_of_states_mass_mₑ": 0.92, "effective_density_of_valence_states_at_300_K_per_cm3": 2.2e+19, "valence_top_at": "Γ", "distance_to_the_next_valence_band_eV": 0.0}, "structure": {"cell": {"a": 13.194, "b": 6.001, "c": 6.009, "beta": 116.52}, "sites": [["Cd", "4c", 0.1294, 0, 0.869], ["Zn", "4c", 0.1299, 0.5229, 0.3917], ["Te", "2a", 0, 0.2897, 0], ["Se", "2b", 0, 0.7364, 0.5], ["Se", "4c", 0.2499, 0.2645, 0.7224]], "relaxed_in": "r²SCAN+rVV10", "starting_structure": "a calculated one from the Open Quantum Materials Database"}, "ground_state": {"method": "r²SCAN+rVV10", "program": "dft", "energy_above_hull_meV_per_atom": 25, "magnetic_order": "none"}, "run_times": {"this_property": ["r²SCAN+rVV10 single point with band energies, 2 runs (8 atoms, 48 k-points): 11 s (bands at 22 k-points) and 25 s (bands at 72 k-points) on 4 vCPUs (AMD EPYC).", "r²SCAN+rVV10 single point with band energies, 4 runs (8 atoms, 48 k-points): from 17 s to 20 s (both of those: bands at 320 k-points) on 16 vCPUs (AMD EPYC), summing to 73 s.", "BoltzTraP2, band interpolation and Boltzmann transport (8 atoms, 4 bands, 604 irreducible k-points): 21 s on 4 vCPUs (Intel Xeon).", "Together these used 23 vCPU-minutes."]}}